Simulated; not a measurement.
{"title": "Infrared bands of the groups that end hydroxylated wurtzite ZnO(0001), with 5.6 bridging OH per nm²", "sort": "a face's ending", "surface": "hydroxylated wurtzite ZnO(0001), with 5.6 bridging OH per nm²", "series": [{"series": "faces that are ended with OH", "what_changes": "the surface", "here": "hydroxylated wurtzite ZnO(0001), with 5.6 bridging OH per nm²"}], "method": {"structures": "The slab was cut from the bulk crystal, with 4 bilayers, of which the lowest 2 are held. It has one OH for every two top Zn, at places that were sought with the learned potential PET-MAD and ranked in r²SCAN+rVV10. Its back has H on half of the O, which fills its bands. The slab is undoped, so the field of the crystal's spontaneous polarisation isn't screened by carriers. r²SCAN+rVV10 in our DFT code relaxed the slab. The periodic cell is 11.17 by 11.17 Å at 120°, with about 10 Å of vacuum along z. For this record each method relaxed all but the 54 held atoms again, in that same cell, by our quasi-Newton optimiser on VASP's forces, to 0.015 eV/Å unless a doubt says otherwise.", "dft": "Plane-wave PAW DFT in VASP 6.6.1, with a cutoff of 520 eV, the Γ point alone, Gaussian smearing of 0.01 eV, a dipole correction, and no spin unless a note says so. A value is r²SCAN+rVV10's unless it names another method.", "vibrations": "Each method's force constants are from central differences of its forces, at ±0.03 Å, or ±0.015 Å for an H on C, N, O, F or another H. Only the atoms whose positions are listed move: the top's ending groups, and usually the atoms that hold them. The others are held in place, and atoms that a translation of the slab relates share their constants.", "bands": "A band gathers nearby modes with one assignment, and gives their summed intensity and their mean wavenumber, weighted by the intensities of r²SCAN+rVV10's modes. Another method's modes, and those with every moving H replaced by D, are matched by overlap, and left out where that is poor. Modes under 300 cm⁻¹ aren't given, nor the slab's own, nor most that are dark because like groups move out of phase. A band's coupling is the kinetic energy that the held neighbours would have as free masses, as a share of its own. It's stated from 4%, where the band is less sure, and the band is left out from 8%, or from 30% for a ligand's own motion. Some that are given still lie among the slab's own phonons, and would mix with them.", "assignments": "Our code makes the assignments, by each bond's share of the potential energy and the bends' kinetic energies. Shares are rough for bends, and for bonds in a ring or a bridge, so a name with a share under half is unsure too. “On” lists a group's bonded neighbours, and a dash says nothing of a bond's order. Symmetric and antisymmetric compare a bridge's bonds to like atoms, and otherwise the like bonds of the atom that is named first. A force constant is the Cartesian one between the bond's two atoms, along the bond, and not a valence one.", "intensities": "An intensity is the usual double-harmonic one, per mole of cells, for only the named directions of the field. The normal one is from the slope of the whole cell's dipole, so it includes the slab's screening, and is that for a field in the vacuum. The in-plane one sums both directions, from PBEsol's Born charges by perturbation theory, with no dipole correction. These are rough on so few k-points, and what their sum misses zero by is taken off the slab's own heavy atoms. ", "anharmonicity": "“With anharmonicity” is an estimate for stretches of H, which takes each bond as a Morse oscillator whose exponent is from DFT's forces at ±0.06 Å, with one exponent for all of a carbon's H. It's rough for hydrogen-bonded groups."}, "known_errors": ["Against 27 measured bands of groups on oxides and nitrides, mostly as powders or films, r²SCAN+rVV10's wavenumbers (with anharmonicity for stretches of H, and otherwise harmonic) are a median 1.5% off, or 27 cm⁻¹, with 11 too high. 25 are within 6%, and the worst is 9% off. Of 24 differences of 20 cm⁻¹ or more between like bands, 19 have the right sign, and their median error is 60%. 2 more measured bands couldn't be matched with a calculated one. 1 hadn't finished, and couldn't turn the verdict. That missed our marks, which were a median of 2.5%, nine in ten within 6%, four signs in five, and differences to 50%.", "Intensities weren't checked on surfaces. In 21 measured bands of 8 small gases, r²SCAN+rVV10's are a median 18% off, and lie between 0.7 and 1.6 times the measured ones, which are themselves unsure by 10 to 20%.", "On 10 structures, letting one more shell of atoms move moved the bands above 1200 cm⁻¹ by a median of under 0.1% (at most 0.9%), and moved or split the lower ones by a median 0.7% (at most 7.4%). The former's intensities of over 10 km/mol changed by a median of under 1% (at most 87%).", "On 10 structures, a cutoff of 800 eV with finer grids (or on a metal a finer k-mesh and semicore shells) moved the bands above 1200 cm⁻¹ by a median 0.4% (at most 0.9%), and moved or split the lower ones by a median 0.2% (at most 2.1%). The former's intensities of over 10 km/mol changed by a median 3% (at most 25%).", "Wavenumbers are unscaled, and are for this one structure at rest, with its periodic images moving in phase. Overtones, Fermi resonances, line widths, temperature, other conformers and sites, and coupling to groups that are held are all left out."], "on_this_surface": {"moving_atoms": "H₆O₆", "modes_given": "16 of 36", "bands": [{"assignment": "O–H stretch of OH on three Zn", "at": "O103 O104 O105 O106 O107 O108", "modes": 6, "harmonic_per_cm": {"r²SCAN+rVV10": 3799, "rev-vdW-DF2": 3668, "PBEsol": 3701}, "with_anharmonicity_per_cm": 3608, "harmonic_with_D_per_cm": 2766, "normal_intensity_km_per_mol": {"r²SCAN+rVV10": 10, "rev-vdW-DF2": 5.0, "PBEsol": 9.5}, "in_plane_intensity_km_per_mol": {"PBEsol": 2.9}, "bond_Å": {"r²SCAN+rVV10": 0.961, "rev-vdW-DF2": 0.972, "PBEsol": 0.972}, "force_constant_eV_per_Å2": 50.1}, {"assignment": "bend of OH on three Zn", "at": "O103 O104 O105 O106 O107 O108", "modes": 9, "harmonic_per_cm": {"r²SCAN+rVV10": 590, "rev-vdW-DF2": 584, "PBEsol": 585}, "range_per_cm": [545, 596], "harmonic_with_D_per_cm": 442, "normal_intensity_km_per_mol": {"r²SCAN+rVV10": 6.5, "rev-vdW-DF2": 5.3, "PBEsol": 5.1}, "in_plane_intensity_km_per_mol": {"PBEsol": 340}}, {"assignment": "bend of OH on three Zn", "at": "O103 O104 O105 O106 O107 O108", "modes": 1, "harmonic_per_cm": {"r²SCAN+rVV10": 411, "rev-vdW-DF2": 376, "PBEsol": 383}, "harmonic_with_D_per_cm": 308, "normal_intensity_km_per_mol": {"r²SCAN+rVV10": 0.1, "rev-vdW-DF2": 0.0, "PBEsol": 0.0}, "in_plane_intensity_km_per_mol": {"PBEsol": 840}}], "strongest_left_out_for_their_coupling": ["symmetric Zn–O stretch of OH on three Zn"], "agreement": "rev-vdW-DF2's wavenumbers lie a mean 4.3% below r²SCAN+rVV10's, and it agrees on the order of 1 of 1 pair of bands 20 to 200 cm⁻¹ apart. PBEsol's wavenumbers lie a mean 3.4% below r²SCAN+rVV10's, and it agrees on the order of 1 of 1 pair of bands 20 to 200 cm⁻¹ apart.", "positions_Å": "O103 -0.31 9.64 15.46; O104 -0.31 -3.26 15.46; O105 -0.31 3.19 15.46; O106 -0.31 6.41 15.46; O107 -0.31 12.87 15.46; O108 -0.31 -0.04 15.46; H109 -0.45 9.65 16.41; H110 -0.44 -3.26 16.41; H111 -0.44 3.19 16.41; H112 -0.45 6.42 16.41; H113 -0.44 12.87 16.41; H114 -0.45 -0.03 16.41"}, "run_times": ["r²SCAN+rVV10 relaxation in VASP, after a rough warm-up in PBEsol (114 atoms): 1,516 s on 32 vCPUs (AMD EPYC).", "r²SCAN+rVV10 force constants and dipole derivatives by finite differences in VASP, after a rough warm-up in PBEsol (114 atoms): 5,071 s on 32 vCPUs (Intel Xeon).", "rev-vdW-DF2 relaxation in VASP, after a rough warm-up in PBEsol (114 atoms): 1,607 s on 16 vCPUs (AMD EPYC).", "rev-vdW-DF2 force constants and dipole derivatives by finite differences in VASP, after a rough warm-up in PBEsol (114 atoms): 3,143 s on 16 vCPUs (AMD EPYC).", "PBEsol relaxation in VASP, after a rough warm-up in PBEsol (114 atoms): 1,160 s on 16 vCPUs (AMD EPYC).", "PBEsol force constants and dipole derivatives by finite differences in VASP, after a rough warm-up in PBEsol (114 atoms): 2,168 s on 16 vCPUs (AMD EPYC).", "PBEsol Born charges by perturbation theory in VASP, after a rough warm-up in PBEsol (114 atoms): 5,590 s on 16 vCPUs (AMD EPYC)."]}